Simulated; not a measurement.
{"formula": "C16H24Mn3N22O10", "space_group": "P-1", "property": "electric field gradients and quadrupole couplings", "method": {"name": "r²SCAN+rVV10", "program": "dft", "known_error": "In our tests on 74 crystals, none a known magnet or with a U, 83 quadrupole couplings lay typically 10% from the measured ones, but small ones can be far off, and in four salts with nearly degenerate d orbitals Fe's Mössbauer splittings were mostly 1.6 to 3 times too large."}, "notes": ["The gradients are for atoms at rest. Vzz is the tensor's principal value of largest size. A coupling is the size of eQVzz/h, for the isotope's tabulated quadrupole moment Q (Stone, IAEA, INDC(NDS)-0833, 2021). A site's number counts its element's sites in the structure's order.", "The gradients are those of the magnetic state, whose order, uneven filling of the orbitals or slight distortion can give a site a gradient or an asymmetry that the structure's symmetry forbids. Where it makes a site's atoms differ, the largest is given. An NQR line leaves out the hyperfine field of that order, which would split it.", "Our tests had no ²H, and no ¹⁴N in a molecule. Where water or a CH₃, NH₃ or NH₄ group turns, a measured coupling is an average, and can be far smaller.", "The remaining notes are on the crystal's structure and ground state.", "r²SCAN makes azides too stable beside N₂. So an azide can seem stable though the real one would release energy by giving off N₂.", "Without a U, the gap in r²SCAN+rVV10 of a compound with moments on an open d shell can be several times too narrow.", "r²SCAN+rVV10 can choose the wrong magnetic order, or give one to a crystal that really has none."], "caution": "Some of these results are doubtful; see the notes after them.", "structure": {"cell": {"a": 7.336, "b": 10.321, "c": 11.088, "alpha": 62.11, "beta": 79.85, "gamma": 83.97}, "sites": [["Mn", "1a", 0, 0, 0], ["Mn", "2i", 0.2007, 0.3502, 0.7556], ["C", "2i", 0.2071, 0.0384, 0.5957], ["C", "2i", 0.2025, 0.8399, 0.5289], ["C", "2i", 0.2462, 0.9829, 0.4947], ["C", "2i", 0.2548, 0.7878, 0.4332], ["C", "2i", 0.3317, 0.0712, 0.3623], ["C", "2i", 0.3484, 0.8766, 0.3052], ["C", "2i", 0.3588, 0.1264, 0.0198], ["C", "2i", 0.4667, 0.1142, 0.1311], ["O", "2i", 0.0943, 0.3042, 0.1447], ["O", "2i", 0.1695, 0.4943, 0.853], ["O", "2i", 0.2567, 0.0224, 0.0494], ["O", "2i", 0.3896, 0.2374, 0.9054], ["O", "2i", 0.4913, 0.3922, 0.2266], ["N", "1g", 0, 0.5, 0.5], ["N", "1h", 0.5, 0.5, 0.5], ["N", "2i", 0.0373, 0.7643, 0.0876], ["N", "2i", 0.0213, 0.484, 0.6087], ["N", "2i", 0.1194, 0.0467, 0.7835], ["N", "2i", 0.1198, 0.9612, 0.7246], ["N", "2i", 0.1571, 0.6872, 0.0647], ["N", "2i", 0.2032, 0.1702, 0.6947], ["N", "2i", 0.2598, 0.1686, 0.5751], ["N", "2i", 0.2687, 0.6113, 0.0418], ["N", "2i", 0.3802, 0.0168, 0.2714], ["N", "2i", 0.4512, 0.4556, 0.6188], ["H", "2i", 0.0242, 0.2186, 0.1666], ["H", "2i", 0.0695, 0.5688, 0.8465], ["H", "2i", 0.1289, 0.3558, 0.0446], ["H", "2i", 0.1305, 0.7698, 0.6301], ["H", "2i", 0.2258, 0.6771, 0.4585], ["H", "2i", 0.2882, 0.5409, 0.8386], ["H", "2i", 0.365, 0.1848, 0.326], ["H", "2i", 0.4002, 0.8395, 0.2289], ["H", "2i", 0.3963, 0.9313, 0.8877], ["H", "2i", 0.4128, 0.4611, 0.1598], ["H", "2i", 0.472, 0.4232, 0.2984], ["H", "2i", 0.4821, 0.2214, 0.1234]], "relaxed_in": "r²SCAN+rVV10", "starting_structure": "a measured one from the Crystallography Open Database"}, "values": {"sites": {"Mn1": {"Vzz_1e21_V_per_m2": 1.36, "asymmetry": 0.52, "Vzz_axis": "at 60° to its shortest bond (to O)", "isotope": "55Mn", "quadrupole_coupling_size_MHz": 10.8, "highest_NQR_line_MHz": 3.1}, "Mn2": {"Vzz_1e21_V_per_m2": -1.02, "asymmetry": 0.31, "Vzz_axis": "at 26° to its shortest bond (to N)", "isotope": "55Mn", "quadrupole_coupling_size_MHz": 8.11, "highest_NQR_line_MHz": 2.39}, "C1": {"Vzz_1e21_V_per_m2": -1.27, "asymmetry": 0.72}, "C2": {"Vzz_1e21_V_per_m2": 4.14, "asymmetry": 0.15}, "C3": {"Vzz_1e21_V_per_m2": 2.32, "asymmetry": 0.44}, "C4": {"Vzz_1e21_V_per_m2": 3.22, "asymmetry": 0.2}, "C5": {"Vzz_1e21_V_per_m2": -3.7, "asymmetry": 0.61}, "C6": {"Vzz_1e21_V_per_m2": -3.81, "asymmetry": 0.64}, "C7": {"Vzz_1e21_V_per_m2": 3.6, "asymmetry": 0.21}, "C8": {"Vzz_1e21_V_per_m2": 4.08, "asymmetry": 0.29}, "O1": {"Vzz_1e21_V_per_m2": -12.7, "asymmetry": 0.95, "isotope": "17O", "quadrupole_coupling_size_MHz": 7.89, "highest_NQR_line_MHz": 2.1}, "O2": {"Vzz_1e21_V_per_m2": -11.7, "asymmetry": 0.79, "isotope": "17O", "quadrupole_coupling_size_MHz": 7.25, "highest_NQR_line_MHz": 1.98}, "O3": {"Vzz_1e21_V_per_m2": -12.6, "asymmetry": 0.6, "isotope": "17O", "quadrupole_coupling_size_MHz": 7.8, "highest_NQR_line_MHz": 2.2}, "O4": {"Vzz_1e21_V_per_m2": -12.7, "asymmetry": 0.57, "isotope": "17O", "quadrupole_coupling_size_MHz": 7.84, "highest_NQR_line_MHz": 2.23}, "O5": {"Vzz_1e21_V_per_m2": -13.4, "asymmetry": 0.83, "isotope": "17O", "quadrupole_coupling_size_MHz": 8.31, "highest_NQR_line_MHz": 2.26}, "N1": {"Vzz_1e21_V_per_m2": -0.9, "asymmetry": 0.3, "isotope": "14N", "quadrupole_coupling_size_MHz": 0.445, "highest_NQR_line_MHz": 0.368}, "N2": {"Vzz_1e21_V_per_m2": -0.96, "asymmetry": 0.28, "isotope": "14N", "quadrupole_coupling_size_MHz": 0.475, "highest_NQR_line_MHz": 0.389}, "N3": {"Vzz_1e21_V_per_m2": 6.68, "asymmetry": 0.16, "isotope": "14N", "quadrupole_coupling_size_MHz": 3.3, "highest_NQR_line_MHz": 2.61}, "N4": {"Vzz_1e21_V_per_m2": 4.42, "asymmetry": 0.11, "isotope": "14N", "quadrupole_coupling_size_MHz": 2.18, "highest_NQR_line_MHz": 1.7}, "N5": {"Vzz_1e21_V_per_m2": -7.31, "asymmetry": 0.77, "isotope": "14N", "quadrupole_coupling_size_MHz": 3.61, "highest_NQR_line_MHz": 3.41}, "N6": {"Vzz_1e21_V_per_m2": -8.14, "asymmetry": 0.43, "isotope": "14N", "quadrupole_coupling_size_MHz": 4.02, "highest_NQR_line_MHz": 3.44}, "N7": {"Vzz_1e21_V_per_m2": -0.81, "asymmetry": 0.28, "isotope": "14N", "quadrupole_coupling_size_MHz": 0.398, "highest_NQR_line_MHz": 0.326}, "N8": {"Vzz_1e21_V_per_m2": -7.23, "asymmetry": 0.78, "isotope": "14N", "quadrupole_coupling_size_MHz": 3.57, "highest_NQR_line_MHz": 3.37}, "N9": {"Vzz_1e21_V_per_m2": -9.04, "asymmetry": 0.32, "isotope": "14N", "quadrupole_coupling_size_MHz": 4.47, "highest_NQR_line_MHz": 3.72}, "N10": {"Vzz_1e21_V_per_m2": -1.89, "asymmetry": 0.9, "isotope": "14N", "quadrupole_coupling_size_MHz": 0.934, "highest_NQR_line_MHz": 0.912}, "N11": {"Vzz_1e21_V_per_m2": -2.07, "asymmetry": 0.15, "isotope": "14N", "quadrupole_coupling_size_MHz": 1.02, "highest_NQR_line_MHz": 0.804}, "N12": {"Vzz_1e21_V_per_m2": 4.27, "asymmetry": 0.21, "isotope": "14N", "quadrupole_coupling_size_MHz": 2.11, "highest_NQR_line_MHz": 1.69}, "H1": {"Vzz_1e21_V_per_m2": 3.62, "asymmetry": 0.1, "isotope": "2H", "quadrupole_coupling_size_MHz": 0.25, "highest_NQR_line_MHz": 0.194}, "H2": {"Vzz_1e21_V_per_m2": 2.97, "asymmetry": 0.12, "isotope": "2H", "quadrupole_coupling_size_MHz": 0.206, "highest_NQR_line_MHz": 0.16}, "H3": {"Vzz_1e21_V_per_m2": 3.59, "asymmetry": 0.09, "isotope": "2H", "quadrupole_coupling_size_MHz": 0.248, "highest_NQR_line_MHz": 0.192}, "H4": {"Vzz_1e21_V_per_m2": 2.8, "asymmetry": 0.03, "isotope": "2H", "quadrupole_coupling_size_MHz": 0.194, "highest_NQR_line_MHz": 0.147}, "H5": {"Vzz_1e21_V_per_m2": 2.91, "asymmetry": 0.03, "isotope": "2H", "quadrupole_coupling_size_MHz": 0.201, "highest_NQR_line_MHz": 0.153}, "H6": {"Vzz_1e21_V_per_m2": 2.99, "asymmetry": 0.12, "isotope": "2H", "quadrupole_coupling_size_MHz": 0.207, "highest_NQR_line_MHz": 0.162}, "H7": {"Vzz_1e21_V_per_m2": 2.47, "asymmetry": 0.1, "isotope": "2H", "quadrupole_coupling_size_MHz": 0.171, "highest_NQR_line_MHz": 0.132}, "H8": {"Vzz_1e21_V_per_m2": 2.71, "asymmetry": 0.11, "isotope": "2H", "quadrupole_coupling_size_MHz": 0.187, "highest_NQR_line_MHz": 0.146}, "H9": {"Vzz_1e21_V_per_m2": 2.64, "asymmetry": 0.08, "isotope": "2H", "quadrupole_coupling_size_MHz": 0.183, "highest_NQR_line_MHz": 0.141}, "H10": {"Vzz_1e21_V_per_m2": 3.59, "asymmetry": 0.12, "isotope": "2H", "quadrupole_coupling_size_MHz": 0.248, "highest_NQR_line_MHz": 0.194}, "H11": {"Vzz_1e21_V_per_m2": 3.92, "asymmetry": 0.11, "isotope": "2H", "quadrupole_coupling_size_MHz": 0.271, "highest_NQR_line_MHz": 0.21}, "H12": {"Vzz_1e21_V_per_m2": 2.66, "asymmetry": 0.1, "isotope": "2H", "quadrupole_coupling_size_MHz": 0.184, "highest_NQR_line_MHz": 0.143}}}, "ground_state": {"method": "r²SCAN+rVV10", "program": "dft", "energy_above_hull_meV_per_atom": 265, "magnetic_order": "antiferromagnetic"}, "notes_on_the_results": {"notes": ["By Löwdin's projections, Mn1's d orbitals hold 5.23 electrons, and dxy + dx²−y² − (dxz + dyz)/2 − dz² is +0.01, with z along the axis of Vzz; Mn2's d orbitals hold 5.22 electrons, and dxy + dx²−y² − (dxz + dyz)/2 − dz² is −0.01, with z along the axis of Vzz. These counts move charge from anions to cations, so they compare only between sites with like neighbours, and to about 0.03 electron. A positive imbalance makes Vzz more positive, but uneven p orbitals, which aren't counted, often outweigh it.", "Where the asymmetry is near 1, Vzz's sign and axis say little.", "The remaining notes are on the crystal's structure and ground state.", "Its volume ends 7% smaller than in the measured structure from which it began."]}, "run_times": {"this_property": ["r²SCAN+rVV10 single point with electric field gradients (150 atoms, 40 k-points, spin-polarised): 6.7 min on 16 vCPUs (AMD EPYC).", "r²SCAN+rVV10 single point (150 atoms, 40 k-points, spin-polarised): 11 min on 16 vCPUs (AMD EPYC).", "Together these used 4.8 vCPU-hours."]}}